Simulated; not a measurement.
{"formula": "BiInO3", "space_group": "C2/c", "property": "relaxed structure and formation energy", "method": {"name": "r²SCAN", "program": "dft", "known_error": "On oxides and halides in our tests, it missed measured formation enthalpies by 0.07 eV per atom and volumes by 1% on average. Its competing phases and elements may have used any of our builds. Put on one zero, their energies agreed within 0.13 meV per atom in nine of ten, but about one magnetic run in fifty ended in another state."}, "notes": ["The values with spin–orbit coupling rest on a further run, with no atom moved. All the others leave it out. In our tests on four compounds of Pb, formation energies lay 0.12 eV per atom below measured enthalpies on average without the coupling, and 0.03 below with it.", "The hull is built from a list of measured and predicted phases of these elements, in the same method. Most of those were relaxed by a learned potential and then loosely by DFT, which in a few left the potential's cell as it was.", "Without spin–orbit coupling, which lowers free atoms of Tl, Pb, Bi and Po, the cohesive energy is too high.", "A label such as In1 counts that element's sites, in the structure's order.", "The formation energy is relative to rhombohedral Bi, tetragonal In and O₂ molecules.", "With spin–orbit coupling a gap in r²SCAN is usually too narrow, so it needn't be nearer the real one than the gap without."], "values": {"formation_energy_eV_per_atom": -1.538, "energy_above_hull_meV_per_atom": 30, "cohesive_energy_eV_per_atom": 4.18, "band_gap_eV": 3.44, "gap_is_direct": false, "least_direct_gap_eV": 3.52, "density_g_per_cm3": 8.43, "volume_Å3_per_atom": 14.65, "magnetic_order": "none", "formation_energy_with_spin_orbit_eV_per_atom": -1.453, "band_gap_with_spin_orbit_eV": 3.21, "least_direct_gap_with_spin_orbit_eV": 3.27, "dimensions_of_bonding": 3, "is_polar": false, "nearest_neighbours_Å": {"In–O": 2.13, "Bi–O": 2.16}, "neighbours": {"Bi": "5 O (3 at 2.16 to 2.20, 1 at 2.56 and 1 at 2.98 Å) [2 more O at 3.12 to 3.17 Å]", "In1": "6 O (2 at 2.14, 2 at 2.18 and 2 at 2.21 Å) [InO₆ octahedron, angles 78 to 102°]", "In2": "6 O (2 at 2.13, 2 at 2.18 and 2 at 2.24 Å) [InO₆ octahedron, angles 76 to 107°]", "O1": "2 In at 2.18 Å and 2 Bi at 2.20 and 2.56 Å", "O2": "2 In at 2.14 and 2.24 Å and 2 Bi at 2.16 and 2.98 Å", "O3": "2 In at 2.13 and 2.21 Å and 1 Bi at 2.17 Å"}, "shortest_distances_of_other_pairs_Å": {"Bi–In": 3.29, "Bi–Bi": 3.86}, "lowest_mixture_of_other_formulas": [{"formula": "Bi2O3", "space_group": "P2_1/c", "share_of_atoms": 0.5, "formation_energy_eV_per_atom": -1.284, "structure_is_from": "the Materials Project"}, {"formula": "In2O3", "space_group": "Ia-3", "share_of_atoms": 0.5, "formation_energy_eV_per_atom": -1.851, "structure_is_from": "the Materials Project"}], "energy_above_that_mixture_meV_per_atom": 30}, "measured": ["Measured on InBiO3 (Pna21): volume 13.99 Å³/atom (diffraction)."], "structure": {"cell": {"a": 10.071, "b": 5.975, "c": 10.284, "beta": 108.75}, "sites": [["Bi", "8f", 0.1358, 0.1796, 0.6345], ["In", "4c", 0.25, 0.25, 0], ["In", "4e", 0, 0.2477, 0.25], ["O", "8f", 0.0799, 0.1714, 0.081], ["O", "8f", 0.1489, 0.0361, 0.8307], ["O", "8f", 0.1651, 0.4586, 0.3674]], "relaxed_in": "r²SCAN", "before_relaxation": {"source": "a calculated one from the Alexandria database", "space_group": "Cc", "cell": {"a": 10.112, "b": 6.013, "c": 10.392, "beta": 108.38}, "sites": [["Bi", "4a", 0, 0.1853, 0], ["Bi", "4a", 0.2406, 0.3083, 0.7415], ["In", "4a", 0.1355, 0.2301, 0.3638], ["In", "4a", 0.3805, 0.2525, 0.1143], ["O", "4a", 0.0412, 0.4847, 0.7219], ["O", "4a", 0.0533, 0.0025, 0.1937], ["O", "4a", 0.2083, 0.0879, 0.9735], ["O", "4a", 0.267, 0.411, 0.5407], ["O", "4a", 0.3045, 0.3243, 0.2826], ["O", "4a", 0.4606, 0.3275, 0.9399]]}}, "notes_on_the_results": {"notes": ["DFT reaches this structure both by itself and after a learned potential has taken the relaxation's first steps. No distortion of lower symmetry was looked for, except any that an order of spins or orbitals brings, so the crystal may be unstable against one.", "The crystal's relaxation began in space group Cc with 20 atoms in the primitive cell, and ended within 0.03 Å of the higher symmetry of space group C2/c.", "Through its 5 O, Bi shares edges with 1 Bi and 3 In, and corners with 2 Bi (Bi–O–Bi 103°) and 4 In. Through its 6 O, In1 shares edges with 2 Bi, and corners with 6 Bi and 6 In (In–O–In 143 to 154°). Through its 6 O, In2 shares edges with 4 Bi, and corners with 2 Bi and 6 In (In–O–In 143 to 154°).", "Another structure of this formula, one from the Materials Project in space group Pna2_1, lies 1 meV per atom below the crystal, which counts as a tie, and its volume is about 4% smaller.", "No moments survive from a start with parallel spins.", "The band gap is indirect, from a point near k = (0.92, 0.3, 0.19) to the zone-boundary point k = (1, 0, 0). The least direct gap lies at the zone-boundary point k = (1, 0, 0). Here k is in the reciprocal axes of the conventional cell.", "Without spin–orbit coupling, a wide gap in r²SCAN of an oxide of Bi is typically within about 10% of the measured edge of absorption."]}, "run_times": {"relaxation_and_ground_state": ["The learned potential PET-MAD, first guess at the structure, which DFT may not use (20 atoms): 17 s on 4 vCPUs (AMD EPYC).", "r²SCAN single point, 3 runs (20 atoms): from 9 s (24 k-points) to 31 s (32 k-points, spin-polarised) on 4 vCPUs (AMD EPYC), summing to 59 s.", "r²SCAN single point (20 atoms, 147 k-points): 14 s on 16 vCPUs (AMD EPYC).", "r²SCAN relaxation, 3 runs (20 atoms): from 10 s (24 k-points, 6 steps) to 15 s (32 k-points, 6 steps) on 16 vCPUs (AMD EPYC), summing to 37 s.", "r²SCAN single point with band energies, 3 runs (20 atoms, 32 k-points): from 8 s (bands at 32 k-points) to 12 s (bands at 88 k-points) on 16 vCPUs (AMD EPYC), summing to 30 s.", "r²SCAN+SOC single point with band energies, 2 runs (20 atoms, 24 k-points): 31 s (bands at 13 k-points) and 32 s (with a search for the band edges over many further k-points) on 16 vCPUs (AMD EPYC).", "Together these used 43 vCPU-minutes."]}}